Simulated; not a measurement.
{"material": "amorphous SiO₂/largely crystalline HfO₂ with an oxide layer of 50% Be and 50% Ra", "family": "dipole layers between amorphous silica and largely crystalline hafnia", "design": {"dopant": "Ra", "codopant": "Be", "share": 50}, "added_cations_1e14_per_cm2": {"Be": 3.63, "Ra": 3.63}, "method": "Learned potentials made this structure. NEP89 quenched the two films, and PET-MAD relaxed them, and then, with every mass set to 25 u, melted the middle of the stack at 5000 K, held it at 3200 K for 4.5 ps, cooled it to 1400 K in 9 ps and then to 100 K, and relaxed it. r²SCAN at 500 eV (PAW, Γ point, dipole correction) then relaxed it for up to 12 steps, towards 0.12 eV/Å. Atoms tagged 0 stayed where the potentials put them, and those tagged 2 moved as one body. The undoped stacks' and crystalline oxides' values were calculated beforehand in the DFT code, with the same PAW files. A threshold shift is the vacuum step of a blank, which is the same stack with a layer of HfO₂, less this stack's.", "check_against_measurements": "This method missed its check: for six elements, differences between mean shifts were 0.32 V off, where 0.25 was allowed and predicting no change gives 0.44. That supports a large change's direction, and not its size. The other quantities are unchecked. No measured shift was compared for Be. No measured shift was compared for Ra.", "limits": "There is no silicon channel, gate metal or fixed charge, and the layer was put at the interface by hand. The potentials have no explicit long-range electrostatics. PET-MAD's energies favour large dipoles more than r²SCAN's do, so it probably exaggerates differences between layers. The slab's free faces can set its gap. The melt's height is fixed by an assumed volume for each oxide, which the added thickness mostly repeats.", "note": "This is one small glass. Its step scatters from glass to glass by 0.6 to 1.2 V, depending on the layer, so only the mean of many is a prediction. A state's shares are as the DFT code divides it among the atoms, and another division would give other shares.", "zero_of_the_shifts": "The blank only adds HfO₂ to HfO₂, which should shift nothing, yet its vacuum step lies 0.26 ± 0.05 V from that of the stack with no layer, for an unknown cause. So the zero of these shifts is unsure by about that much, and those from the blank were mostly more negative than the measured ones.", "threshold_shift_of_all_cells_V": {"mean": -0.628, "standard_error": 0.077, "cells": 128, "mean_from_the_stack_with_no_layer": -0.363}, "r2SCAN": {"vacuum_step_hafnia_less_silica_eV": -0.649, "slab_gap_eV": 4.093, "highest_filled_state_shares": {"O": 0.91, "Si": 0.0, "Hf": 0.04, "Be": 0.03, "Ra": 0.02}, "lowest_empty_state_shares": {"O": 0.41, "Si": 0.01, "Hf": 0.57, "Be": 0.0, "Ra": 0.01}, "threshold_shift_V": -0.944, "largest_force_left_eV_per_angstrom": 0.805, "dopants": {"Be": {"effective_coordination_number": 2.87, "oxygen_bond_angstrom": 1.543, "share_of_its_oxygens_on_Si": 0.64, "share_of_its_oxygens_on_Hf": 0.36}, "Ra": {"effective_coordination_number": 6.08, "oxygen_bond_angstrom": 2.805, "share_of_its_oxygens_on_Si": 0.36, "share_of_its_oxygens_on_Hf": 0.68}}, "Si_O_Si_bridges": 44, "oxygens_on_one_Si": 8, "O_O_bonds": 0}, "structure_from_the_learned_potentials": {"cell_angstrom": [10.5, 10.5, 29.0], "elements": "O O O Si O O Si O O Si Si Si O O Si Si O Si O Si O Si Si Si O O Si O Si O O O Si Si O O Si O O Si O O Si O O O O O O O O O O Si O Si Si O O Si O O O O O O O O Si O O O O O O O Hf Hf Hf Hf Hf Hf O Hf O Hf O O O O Hf O Hf O O O Hf O O Hf O O O O O O Hf Hf O O O O Hf Hf O O O O O O O O O O Hf O O O O O Hf Hf Hf Hf O Hf O Hf O O O O O Hf O O Be O Be O Ra Be Ra O O Ra Ra Be O O", "tags": "1001000010000011101111011111001000101000010000101111001100011000011101012112222121111112122211222211221111112121212121112122212122112222121212211111111111111111", "positions_angstrom": [[8.633, 0.631, 13.483], [1.394, 6.51, 7.527], [8.62, 4.161, 5.27], [0.471, 6.169, 11.034], [8.257, 10.079, 8.81], [5.277, 7.773, 5.742], [3.845, 8.242, 6.31], [9.301, 0.424, 6.708], [4.384, 6.272, 10.092], [4.896, 7.31, 9.02], [1.675, 0.043, 8.896], [8.517, 4.153, 8.398], [9.757, 8.275, 7.441], [2.667, 0.768, 7.859], [7.163, 3.496, 10.644], [7.501, 10.01, 12.988], [4.461, 0.149, 11.673], [6.628, 7.547, 6.596], [5.922, 3.926, 11.572], [10.183, 0.582, 12.894], [4.009, 2.158, 9.982], [7.364, 9.347, 10.051], [4.367, 3.67, 6.313], [3.596, 6.58, 11.534], [10.134, 9.853, 11.792], [9.062, 4.264, 13.454], [9.636, 3.562, 12.14], [10.227, 7.109, 12.138], [2.022, 5.938, 6.145], [6.277, 7.185, 8.163], [7.242, 10.301, 11.37], [3.202, 4.806, 6.178], [3.911, 0.792, 6.848], [8.727, 9.536, 7.359], [6.557, 2.469, 9.567], [3.847, 7.892, 7.914], [9.336, 8.406, 11.851], [3.892, 2.138, 5.89], [4.679, 3.568, 7.902], [0.535, 7.675, 8.248], [0.061, 2.708, 6.439], [8.36, 2.816, 11.464], [7.195, 4.681, 5.94], [7.486, 8.92, 6.528], [1.434, 8.998, 8.492], [0.747, 5.16, 5.428], [8.378, 8.17, 10.544], [3.81, 9.864, 6.067], [0.116, 6.9, 9.625], [0.043, 2.198, 12.454], [4.04, 8.028, 11.994], [2.753, 2.01, 12.357], [7.202, 4.192, 7.478], [10.064, 4.243, 6.09], [5.702, 8.717, 9.978], [5.478, 4.619, 12.966], [5.148, 2.332, 8.831], [7.341, 6.294, 5.879], [0.371, 0.977, 8.694], [3.357, 1.181, 11.112], [2.224, 0.222, 10.392], [2.702, 7.331, 5.555], [9.688, 4.899, 7.541], [8.979, 2.593, 8.515], [5.714, 4.137, 5.462], [2.062, 6.28, 11.226], [4.91, 3.665, 14.122], [7.955, 4.69, 9.826], [9.943, 1.676, 7.563], [4.032, 5.464, 12.676], [5.21, 1.019, 7.844], [0.944, 0.5, 13.865], [10.054, 0.882, 23.73], [10.187, 7.373, 19.143], [8.039, 1.594, 18.562], [1.304, 3.275, 21.714], [3.057, 4.692, 22.195], [1.304, 2.03, 23.302], [8.31, 7.274, 23.305], [2.747, 4.596, 14.462], [6.556, 4.693, 22.195], [8.527, 3.266, 19.59], [8.334, 8.576, 13.124], [8.332, 8.231, 19.458], [2.795, 7.274, 19.088], [3.214, 0.413, 18.318], [6.58, 6.998, 20.04], [8.316, 8.524, 21.722], [8.43, 9.644, 17.895], [1.306, 5.803, 21.915], [10.057, 9.938, 22.208], [1.308, 8.524, 21.722], [1.271, 3.558, 19.55], [8.139, 4.347, 17.988], [10.06, 8.571, 23.684], [3.056, 8.572, 23.678], [8.306, 2.027, 23.3], [3.054, 3.325, 23.67], [1.824, 2.78, 14.742], [6.627, 5.662, 18.533], [10.055, 3.323, 23.675], [4.805, 0.554, 21.911], [9.983, 9.767, 20.085], [10.498, 1.458, 16.61], [6.54, 9.571, 19.9], [1.496, 4.656, 17.908], [4.862, 8.278, 19.534], [3.309, 5.618, 17.994], [4.808, 5.807, 21.907], [3.119, 4.569, 20.033], [6.553, 3.324, 23.666], [8.206, 5.853, 15.334], [3.054, 9.941, 22.204], [6.59, 0.251, 18.004], [3.061, 6.13, 23.723], [6.57, 4.125, 20.068], [8.308, 0.55, 21.916], [10.05, 4.541, 20.113], [4.927, 4.338, 18.071], [2.767, 2.11, 19.355], [3.055, 0.884, 23.726], [1.254, 5.611, 14.138], [1.303, 0.552, 21.917], [4.803, 3.28, 21.712], [6.555, 9.941, 22.203], [5.125, 1.436, 18.794], [6.557, 6.13, 23.722], [1.298, 9.919, 18.204], [8.311, 3.275, 21.714], [8.308, 5.803, 21.911], [9.972, 0.482, 18.286], [4.64, 3.136, 19.642], [4.804, 2.03, 23.296], [4.809, 7.276, 23.301], [10.056, 6.128, 23.727], [10.057, 4.69, 22.2], [6.49, 0.904, 16.204], [1.307, 7.275, 23.306], [5.037, 6.876, 17.973], [6.558, 8.572, 23.675], [3.173, 9.654, 20.067], [4.807, 8.529, 21.719], [6.553, 0.884, 23.724], [1.235, 8.476, 19.639], [10.48, 4.619, 11.211], [6.206, 9.784, 13.832], [4.74, 9.213, 11.341], [6.636, 5.648, 13.355], [1.401, 1.677, 15.907], [4.771, 9.554, 17.891], [8.278, 2.75, 15.71], [8.074, 5.369, 13.933], [4.421, 1.017, 14.493], [3.34, 5.649, 16.013], [2.709, 1.083, 16.551], [6.235, 7.541, 15.393], [10.36, 6.461, 16.341], [1.558, 1.945, 13.374], [10.347, 2.118, 19.401], [7.799, 7.118, 17.82]]}, "structure_after_r2SCAN": {"cell_angstrom": [10.5, 10.5, 29.0], "elements": "O O O Si O O Si O O Si Si Si O O Si Si O Si O Si O Si Si Si O O Si O Si O O O Si Si O O Si O O Si O O Si O O O O O O O O O O Si O Si Si O O Si O O O O O O O O Si O O O O O O O Hf Hf Hf Hf Hf Hf O Hf O Hf O O O O Hf O Hf O O O Hf O O Hf O O O O O O Hf Hf O O O O Hf Hf O O O O O O O O O O Hf O O O O O Hf Hf Hf Hf O Hf O Hf O O O O O Hf O O Be O Be O Ra Be Ra O O Ra Ra Be O O", "tags": "1001000010000011101111011111001000101000010000101111001100011000011101012112222121111112122211222211221111112121212121112122212122112222121212211111111111111111", "positions_angstrom": [[8.675, 0.653, 13.414], [1.394, 6.51, 7.527], [8.62, 4.161, 5.27], [0.49, 6.16, 11.043], [8.257, 10.079, 8.81], [5.277, 7.773, 5.742], [3.845, 8.242, 6.31], [9.301, 0.424, 6.708], [4.402, 6.25, 10.063], [4.896, 7.31, 9.02], [1.675, 0.043, 8.896], [8.517, 4.153, 8.398], [9.757, 8.275, 7.441], [2.667, 0.768, 7.859], [7.109, 3.661, 10.625], [7.609, 9.98, 12.934], [4.591, 0.179, 11.575], [6.628, 7.547, 6.596], [5.894, 4.286, 11.425], [10.222, 0.714, 12.77], [4.002, 2.172, 9.969], [7.419, 9.308, 10.052], [4.367, 3.67, 6.313], [3.532, 6.609, 11.445], [10.22, 9.943, 11.71], [9.026, 4.216, 13.675], [9.511, 3.65, 12.267], [10.461, 7.254, 12.105], [2.022, 5.938, 6.145], [6.277, 7.185, 8.163], [7.338, 10.304, 11.324], [3.202, 4.806, 6.178], [3.911, 0.792, 6.848], [8.727, 9.536, 7.359], [6.531, 2.562, 9.602], [3.847, 7.892, 7.914], [9.484, 8.476, 11.812], [3.892, 2.138, 5.89], [4.679, 3.568, 7.902], [0.535, 7.675, 8.248], [0.061, 2.708, 6.439], [8.169, 3.025, 11.592], [7.195, 4.681, 5.94], [7.486, 8.92, 6.528], [1.434, 8.998, 8.492], [0.747, 5.16, 5.428], [8.483, 8.17, 10.533], [3.81, 9.864, 6.067], [0.157, 6.874, 9.613], [-0.11, 2.28, 12.254], [3.694, 8.172, 11.604], [2.85, 1.939, 12.393], [7.202, 4.192, 7.478], [10.064, 4.243, 6.09], [5.754, 8.687, 9.986], [5.587, 4.895, 12.872], [5.148, 2.332, 8.831], [7.341, 6.294, 5.879], [0.371, 0.977, 8.694], [3.406, 1.158, 11.105], [2.259, 0.219, 10.376], [2.702, 7.331, 5.555], [9.688, 4.899, 7.541], [8.979, 2.593, 8.515], [5.714, 4.137, 5.462], [2.082, 5.992, 11.182], [5.054, 3.797, 13.909], [7.977, 4.761, 9.784], [9.943, 1.676, 7.563], [4.186, 5.795, 12.708], [5.21, 1.019, 7.844], [0.896, 0.646, 13.848], [10.817, 0.624, 23.677], [10.906, 7.14, 19.056], [8.773, 1.404, 18.508], [2.068, 3.017, 21.661], [3.82, 4.434, 22.142], [2.068, 1.772, 23.249], [9.073, 7.016, 23.252], [3.106, 4.521, 14.56], [7.32, 4.435, 22.142], [9.269, 3.069, 19.534], [8.491, 8.6, 13.088], [9.038, 7.963, 19.389], [3.519, 7.003, 19.11], [3.983, 0.17, 18.343], [7.329, 6.719, 19.852], [9.079, 8.266, 21.67], [9.182, 9.454, 17.913], [2.069, 5.545, 21.862], [10.82, 9.68, 22.155], [2.071, 8.266, 21.669], [2.019, 3.253, 19.51], [9.024, 4.153, 17.922], [10.824, 8.313, 23.632], [3.819, 8.315, 23.625], [9.069, 1.769, 23.247], [3.817, 3.067, 23.617], [2.398, 2.581, 14.879], [7.377, 5.384, 18.14], [10.818, 3.065, 23.622], [5.568, 0.296, 21.858], [10.742, 9.496, 20.077], [11.295, 1.294, 16.747], [7.29, 9.32, 19.885], [2.257, 4.259, 17.811], [5.634, 7.988, 19.484], [3.974, 5.38, 17.955], [5.571, 5.549, 21.854], [3.855, 4.328, 19.98], [7.317, 3.066, 23.613], [7.952, 5.341, 15.792], [3.817, 9.683, 22.151], [7.338, 0.029, 17.997], [3.824, 5.872, 23.67], [7.31, 3.918, 19.922], [9.071, 0.293, 21.863], [10.835, 4.296, 20.074], [5.557, 4.058, 17.928], [3.536, 1.837, 19.395], [3.819, 0.626, 23.673], [1.485, 5.306, 14.163], [2.067, 0.294, 21.864], [5.566, 3.022, 21.659], [7.318, 9.684, 22.151], [5.878, 1.214, 18.759], [7.321, 5.872, 23.67], [2.055, 9.703, 18.215], [9.075, 3.017, 21.661], [9.072, 5.546, 21.858], [10.71, 0.251, 18.36], [5.413, 2.932, 19.567], [5.567, 1.772, 23.243], [5.572, 7.019, 23.249], [10.82, 5.87, 23.675], [10.82, 4.432, 22.147], [7.204, 0.562, 16.176], [2.071, 7.017, 23.253], [5.686, 6.618, 17.908], [7.322, 8.314, 23.622], [3.924, 9.391, 20.04], [5.57, 8.271, 21.666], [7.316, 0.626, 23.671], [1.965, 8.22, 19.592], [10.276, 4.732, 11.304], [6.272, 9.719, 13.692], [4.697, 9.234, 11.218], [6.809, 5.737, 13.453], [2.156, 1.565, 16.105], [5.527, 9.288, 17.874], [9.095, 2.36, 15.697], [7.955, 5.137, 14.309], [5.012, 1.233, 14.512], [3.776, 5.702, 15.971], [3.464, 0.886, 16.594], [6.453, 7.693, 15.447], [10.711, 6.125, 16.44], [1.91, 1.775, 13.575], [11.058, 1.852, 19.484], [8.486, 6.996, 17.679]]}, "run_times": ["melt and quench of 2 cells with the learned potential PET-MAD, 64 runs (160 atoms): 2,158 to 6,108 s each on 4 vCPUs (AMD EPYC, Intel Xeon).", "r²SCAN relaxation, 128 runs (160 atoms): 242 to 1,417 s each on 16 vCPUs (AMD EPYC, Intel Xeon).", "HSE06 single point, 4 runs (160 atoms): 644 to 973 s each on 16 vCPUs (AMD EPYC, Intel Xeon)."]}